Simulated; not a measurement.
{"defect": "Si in place of Hf", "place": "3.1 Å into the amorphous HfO₂ from interface 1, the upper (001) face of Si under HfO₂", "stack": "HfO₂ on Si(001)", "series": ["Si on the Hf site of amorphous HfO₂ in a stack of HfO₂ on Si(001), by its depth at interface 1, the upper (001) face of Si under HfO₂"], "model": "The clean cell has 237 atoms and is 10.9 × 10.9 Å in the plane. It repeats 17 Å of Si and 14 Å of amorphous HfO₂, with no vacuum. The cell is a periodic stack of 17 Å of Si(001), at its own r²SCAN lattice in the plane, and 14 Å of amorphous HfO₂, of about 10.0 g/cm³. The channel's two faces have 24 Si–O and 4 Si–H bonds, and 2 Si–Si between their own atoms. The film has just enough oxygen to close every shell. The learned potentials NEP89 and PET-MAD melted the film and cooled it over about 160 ps, with restraints that kept the faces' chosen bonds, the layers and a small dipole, and kept it from crystallising. It was chosen from several such quenches for a clean gap and a weak field in the channel, in r²SCAN. r²SCAN made and undid 24 defects in it, to let it settle, and relaxed its atoms and its period. A real interface has many local structures, and this is only one model.", "method": "Plane-wave PAW DFT in our DFT code, with waves that fade out about a cutoff of 510 eV and end at 561, the one k-point (¼, ¼, ¼) and 0.01 eV of Gaussian smearing. The meta-GGA r²SCAN and the screened hybrid HSE06 each relaxed all the atoms, at a fixed lattice. The learned potential PET-MAD, which knows no charge, relaxed 82 starts near this site and proposed 23 forms. Rough neutral single points, and then the relaxed states' orbitals, suggested which charges could be stable with the Fermi level between about -1.6 and 2.7 eV on HSE06's scale below. No charge past ±4 was tried, nor past ±2 in a cell that differs from the clean one only by an O atom or an added H. r²SCAN relaxed the likeliest forms, and some that were built by rule, with the charge 0, −1 or −2. In each charge that it held, it also relaxed any new form among the lowest two that another learned potential found from those forms and 32 or more distortions. That search had two rounds, whose starts and forms are counted together, repeats included. The second had more and other distortions, and handed up to twice as many forms to r²SCAN. HSE06 relaxed the lowest of them and further starts, with the charge 0 or −1. Each charge's lowest state was then solved again, in every functional, with a free spin and a search for lower electronic states. A charge counts only if it stays at the defect. Its periodic images are removed by this study's own solution of Komsa and Pasquarello's model, with a Gaussian charge and a fitted dipole between layers of calculated permittivity, lined up at the far atoms. As a check, HSE06 relaxed each state again in a cell of twice the area, without that search. A layer's band edges are calculated apart, in the same functional on a k-mesh, and lined up by the potential at its inner atoms. They are the bulk material's, and lack a thin layer's confinement, though a monolayer's are those of the lone sheet. A crystal's have r²SCAN's shift from spin–orbit coupling, which nothing else has, and a glass's lie in the tails of its bands. No energy has vibrations or temperature.", "known_errors": "Against 10 measured levels of dangling bonds at Si and SiC under SiO₂, HSE06 was 0.58 eV off on average (28% of the gap). That failed our check, as it did no better between like cases than predicting no change. On Si its +1/0 levels were on average 0.31 eV too low (28%), and its 0/−1 levels 0.13 eV too high (12%). On SiC those of a C adatom over a second-layer C, which may not be the measured centre, were 2.01 eV too high (62%). Against 46 measured levels of main-group defects in bulk crystals, placed in the middle of such stacks' channels, HSE06 gave a value for 43, and was 0.13 eV off on average (7% of the gap). That missed our marks, but beat predicting no change between like cases. Against 24 measured levels of transition metals placed likewise, HSE06 was 0.18 eV off on average (13% of the gap). That passed our check. Against 9 measured levels in insulators, which are less surely assigned, HSE06 gave a value for 7, and was 0.54 eV off on average (8% of the insulator's calculated gap), mostly too low. That missed our marks, but beat predicting no change between like cases. Against 36 measured valence offsets at insulators, HSE06 was 0.73 eV off on average (36% of their size), mostly too low. That missed our marks, but beat predicting no change between like cases. HSE06's isotropic hyperfine couplings were a median of 22% from 9 measured ones. That missed our marks, but beat predicting no change between like cases. This stack's HSE06 barrier for holes from Si into amorphous HfO₂, as a mean over its interfaces, is 0.20 eV (8%) under the median of 6 laboratories' measurements, which span 0.6 eV. This stack's HSE06 barrier for electrons from the valence edge of Si into amorphous HfO₂, as a mean over its interfaces, is 0.07 eV (2%) under one laboratory's measurement. A 4×4 k-mesh moved r²SCAN's formation energies of seven defects by up to 0.03 eV (about 1%) in a stack on Si that is 12 Å wide, and a Si vacancy's by 0.18 eV (about 5%) in one of 11 Å. The search for forms had one round unless the method says two, and it can miss a lower one, above all in a glass. After one round, a harder search put some charge over 0.1 eV lower in r²SCAN in 18 of 70 random defects, by 0.55 eV on average (19% of those formation energies) and up to 1.3. After two, a third round did so in 8 of 50 others, by 0.47 eV on average (23% of those formation energies) and up to 1.0. A state with fewer than two unpaired electrons had our DFT code's light search for lower electronic states, and its standard one lowered none of 180 such states. In 139 defects, VASP's r²SCAN levels on the same structures differed by 0.02 eV on average (0.8% of the first layer's HSE06 gap).", "notes": ["None of the other charges that were tried gave HSE06 a deep level in that range. This cell can't show a shallow level.", "The defect may have further levels in its own layer's wider gap, since a charge whose orbital lies in the bands of Si can't be kept on it here."], "conventions": "Edges, levels and orbitals count from each functional's own valence edge of Si, where that layer comes nearest to the defect. A formation energy has the Fermi level there, and exchanges atoms with Si and hcp Hf. A solid element has its r²SCAN structure, a dense k-mesh, and no spin unless it's Cr, Mn, Fe, Co or Ni. A hybrid's energy for a metal is a doubtful zero, as the program often warned there of an unstable state, and its search lowered Co and Ni by 0.1 to 0.3 eV an atom. Atoms keep their numbers in the clean stack. The near atoms' places count from the defect's centre, with z across the layers. Each is at its periodic image nearest that, so a bond may cross the cell's edge. An IAO charge is an atom's charge in our DFT code's intrinsic atomic orbitals.", "the_site_in_the_clean_stack_in_HSE06": {"atoms": [{"atom": "Hf236", "bonds_angstrom": ["O 1.963", "O 1.994", "O 2.013", "O 2.162", "O 2.198", "O 2.240"], "iao_charge": 1.54}]}, "band_edges_eV": {"HSE06": {"Si": {"valence": 0.0, "conduction": 1.13}, "amorphous HfO₂": {"valence": -2.28, "conduction": 3.28}}, "HISS": {"Si": {"valence": 0.0, "conduction": 1.41}, "amorphous HfO₂": {"valence": -2.6, "conduction": 3.76}}, "TASK": {"Si": {"valence": 0.0, "conduction": 1.0}, "amorphous HfO₂": {"valence": -2.0, "conduction": 3.31}}, "r²SCAN": {"Si": {"valence": 0.0, "conduction": 0.76}, "amorphous HfO₂": {"valence": -1.77, "conduction": 2.68}}, "G₀W₀ from HSE06, in the bulk crystal, on HSE06's scale, with no like correction to the defect's levels": {"known_error": "G₀W₀'s edges aren't shown to be better than the hybrids'. It has no vertex terms or vibrations, its gap of Si is 1.41 eV, or 26% over the 1.12 measured at room temperature, and a start from r²SCAN made seven crystals' gaps 6 to 15% narrower.", "Si": {"valence": -0.55, "conduction": 0.86}}}, "lowest held charges as the Fermi level rises through the gap of Si": {"HSE06": ["0"], "HISS": ["0"], "TASK": ["0"], "r²SCAN": ["0"]}, "charge_states": [{"charge": "0", "formation_energy_eV": {"HSE06": 2.75, "HISS": 2.84, "r²SCAN": 2.99}, "in_HSE06": {"net_spin_moment_mu_B": 0, "atoms": [{"atom": "Si238", "bonds_angstrom": {"O178": 1.674, "O173": 1.691, "O139": 1.702, "O157": 1.737, "O145": 1.796}, "iao_charge": 1.67}, {"atom": "O114", "bonds_angstrom": {"Si103": 1.617, "Hf163": 2.117}, "bond_angles_degrees": [152.8], "iao_charge": -0.88, "iao_charge_in_the_clean_stack": -0.88}, {"atom": "Hf154", "bonds_angstrom": {"O115": 1.963, "O191": 1.981, "O173": 2.008, "O192": 2.21, "O112": 2.223, "O132": 2.279}, "iao_charge": 1.56, "iao_charge_in_the_clean_stack": 1.58}, {"atom": "Hf135", "bonds_angstrom": {"O193": 1.937, "O234": 2.107, "O194": 2.111, "O132": 2.231, "O237": 2.239, "O229": 2.366}, "iao_charge": 1.62, "iao_charge_in_the_clean_stack": 1.6}, {"atom": "O178", "bonds_angstrom": {"Si238": 1.674, "Hf205": 2.077, "Hf142": 2.296}, "bond_angles_degrees": [84.1, 98.3, 138.3], "iao_charge": -0.88, "iao_charge_in_the_clean_stack": -0.83}, {"atom": "Hf166", "bonds_angstrom": {"O219": 2.05, "O226": 2.078, "O177": 2.079, "O139": 2.087, "O229": 2.151, "O132": 2.218}, "iao_charge": 1.59, "iao_charge_in_the_clean_stack": 1.59}], "new_bonds_angstrom": {"O139–Si238": 1.7, "O145–Si238": 1.8, "O157–Si238": 1.74, "O173–Si238": 1.69, "O178–Si238": 1.67}, "broken_bonds_angstrom": {"O114–Hf154": 2.96, "Hf135–O178": 2.93, "Hf166–O178": 2.99}, "largest_move_of_a_host_atom_angstrom": {"within 5 Å": 0.55, "beyond": 0.34}, "included_correction_for_periodic_images_eV": -0.1, "near_atoms_angstrom": {"Si238": [0.0, 0.0, 0.0], "O178": [-0.76, -0.3, 1.46], "O173": [-1.03, -1.04, -0.85], "O139": [-0.82, 1.45, -0.34], "O157": [1.11, -1.33, 0.12], "O145": [1.41, 1.01, 0.46], "Hf142": [-0.53, -2.51, 0.85], "Hf185": [0.3, 2.77, 1.04], "Hf168": [2.84, -0.66, 1.21], "Hf166": [-2.72, 1.73, 0.47], "O106": [0.39, -0.87, -3.21], "O132": [-3.3, -0.41, 0.39], "O108": [1.97, 1.18, -2.49], "O172": [1.44, -1.46, 2.75], "Hf205": [-0.25, -0.49, 3.46], "O186": [0.3, 1.43, 3.23], "Hf154": [-2.8, -1.9, -1.26], "O219": [-1.56, 2.65, 1.89], "O234": [-1.59, -2.18, 2.79], "O191": [-2.37, -3.1, 0.26], "O115": [-1.85, -2.52, -2.86], "Hf135": [-3.37, -1.09, 2.52], "O112": [-3.88, -0.25, -2.28], "O229": [-3.67, 1.25, 2.34], "O237": [-2.19, 0.12, 3.98], "O177": [-3.01, 3.65, -0.26], "O226": [-4.65, 1.73, -0.3], "O192": [-4.91, -2.27, -0.7], "O193": [-4.46, -2.62, 2.03], "Hf163": [-2.12, -5.25, -0.02], "O114": [-2.99, -4.79, -1.89], "O194": [-3.97, -1.6, 4.48], "Si103": [-3.71, -5.19, -3.28]}}, "change of HSE06's formation energy in a cell of twice the area, eV": 0.08, "higher_forms_without_the_electronic_search": {"HSE06": [{"eV_higher": 0.23, "net_spin_moment_mu_B": 0, "new_bonds_angstrom": {"O106–Si238": 1.93, "O108–Si238": 1.82, "O139–Si238": 1.68, "O157–Si238": 1.65, "Hf166–O173": 2.33, "O173–Si238": 1.68}, "broken_bonds_angstrom": {"O109–Hf138": 3.1, "O128–Hf215": 2.95, "Hf148–O162": 3.06, "Hf166–O177": 3.27}}], "r²SCAN": [{"eV_higher": 0.11, "net_spin_moment_mu_B": 0, "new_bonds_angstrom": {"O106–Si238": 1.93, "O108–Si238": 1.82, "O139–Si238": 1.69, "O157–Si238": 1.65, "Hf166–O173": 2.33, "O173–Si238": 1.69}, "broken_bonds_angstrom": {"O109–Hf138": 3.07, "O128–Hf215": 2.95, "Hf148–O162": 3.05, "Hf166–O177": 3.25}}, {"eV_higher": 0.18, "net_spin_moment_mu_B": 0, "new_bonds_angstrom": {"O139–Si238": 1.63, "O157–Si238": 1.65, "O173–Si238": 1.6, "O178–Si238": 1.68}, "broken_bonds_angstrom": {"Hf148–O162": 2.93}}, {"eV_higher": 0.23, "net_spin_moment_mu_B": 0, "new_bonds_angstrom": {"O108–Si238": 1.71, "O139–Si238": 1.65, "O157–Si238": 1.65, "O173–Si238": 1.62}, "broken_bonds_angstrom": {"O109–Hf138": 3.09}}, {"eV_higher": 0.28, "net_spin_moment_mu_B": 0, "new_bonds_angstrom": {"O108–Si238": 1.74, "O139–Si238": 1.71, "O145–Si238": 1.9, "O157–Si238": 1.71, "O173–Si238": 1.7}, "broken_bonds_angstrom": {"O109–Hf138": 3.12, "O114–Hf154": 3.14}}, {"eV_higher": 0.46, "net_spin_moment_mu_B": 0, "new_bonds_angstrom": {"Hf130–O157": 2.36, "O139–Si238": 1.63, "O145–Si238": 1.67, "Hf166–O200": 2.6, "Hf170–O172": 2.33, "O173–Si238": 1.61, "O178–Si238": 1.63}, "broken_bonds_angstrom": {"O114–Hf154": 2.88, "Hf142–O172": 3.58, "O162–Hf170": 3.02, "Hf166–O178": 3.3, "Hf171–O200": 2.95, "Hf206–O237": 2.93}}]}}], "to_add_to_HSE06's_formation_energies_eV": {"with Hf from amorphous HfO₂ that is in equilibrium with the element O": -10.39}, "charges_tried_and_not_held": {"HSE06": {"−1": "an electron lay in the stack's own empty states, wholly or in part"}, "r²SCAN": {"−1": "an electron lay in the stack's own empty states, wholly or in part", "−2": "an electron lay in the stack's own empty states, wholly or in part"}}, "agreement_of_the_functionals": {"formation_energies_of_one_sign": "1 of 1"}, "run_times": ["r²SCAN relaxation in our DFT code (237 atoms): 120 s on 16 vCPUs (AMD EPYC).", "search of the defect's forms with the learned potential PET-MAD, 2 runs (237 atoms): 510 to 626 s each on 16 vCPUs (AMD EPYC).", "r²SCAN single point with a search for lower states in our DFT code (237 atoms): 243 s on 16 vCPUs (AMD EPYC).", "r²SCAN rough single points on the proposed forms in our DFT code, 6 runs (237 atoms): 154 to 253 s each on 16 vCPUs (AMD EPYC 9755, Intel Xeon 6975P-C).", "r²SCAN relaxation in our DFT code, 13 runs (237 atoms): 13 to 21 s each on one H100.", "relaxations with a learned potential, and not DFT, 2 runs (237 atoms): 9 to 15 s each on one shared H100.", "r²SCAN single point with a search for lower states in our DFT code (237 atoms): 16 s on one H100.", "HSE06 relaxation in our DFT code (237 atoms): 712 s on 16 vCPUs (AMD EPYC).", "HSE06 single point with a search for lower states in our DFT code (237 atoms): 1,194 s on 32 vCPUs (AMD EPYC).", "HSE06 relaxation in our DFT code, 4 runs (237 to 474 atoms): 22 to 59 s each on one H100.", "HSE06 single point with a search for lower states in our DFT code (237 atoms): 63 s on one H100.", "HISS single point with a search for lower states in our DFT code (237 atoms): 78 s on one H100.", "HISS single point with a search for lower states in our DFT code (237 atoms): 1,365 s on 32 vCPUs (AMD EPYC).", "TASK single point with a search for lower states in our DFT code (237 atoms): 19 s on one H100.", "TASK single point with a search for lower states in our DFT code (237 atoms): 240 s on 16 vCPUs (AMD EPYC).", "HSE06 relaxation in our DFT code (474 atoms): 61 s on one H200."]}